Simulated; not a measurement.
{"formula": "Sr3MgAl", "space_group": "Cmcm", "property": "Bader charges", "method": {"name": "r²SCAN, with Bader's analysis of the density", "program": "our DFT code", "known_error": "In our tests on over 100 crystals, our DFT code's and VASP's mean charges of an element differed by 0.01 e in the median, and by about 0.3 e at most, in perchlorates, where our DFT code's match a calculation with all the electrons."}, "notes": ["Sites are numbered by element in the order of the structure's list, and are given only where an element's atoms differ by 0.05 e or more.", "A Bader charge is not an oxidation state: in a salt it's usually smaller, and in an alloy it also counts how the atoms share the space.", "Our own script averages the atoms' charges, and gives any maximum of the density on a bond between two like atoms of a non-metal or metalloid to those atoms.", "Electrons between the atoms, as in an electride, count as an atom's unless the density has a maximum there."], "structure": {"cell": {"a": 5.788, "b": 22.522, "c": 5.786}, "sites": [["Sr", "4c", 0, 0.0742, 0.25], ["Sr", "4c", 0, 0.2497, 0.25], ["Sr", "4c", 0, 0.4257, 0.25], ["Mg", "4c", 0, 0.6627, 0.25], ["Al", "4c", 0, 0.8386, 0.25]], "relaxed_in": "r²SCAN", "starting_structure": "a calculated one from the Alexandria database"}, "values": {"mean_charges_e": {"Sr": 1.08, "Mg": -1.11, "Al": -2.13}, "charges_of_unlike_sites_e": {"Sr1": 1.02, "Sr2": 1.19, "Sr3": 1.03}, "mean_basin_volumes_Å3": {"Sr": 27.9, "Mg": 47.8, "Al": 57.2}}, "ground_state": {"method": "r²SCAN", "program": "our DFT code", "energy_above_hull_meV_per_atom": 60, "magnetic_order": "none"}, "run_times": {"this_property": ["Our DFT code, r²SCAN single point with Bader charges (10 atoms, 280 k-points): 9 s on 16 vCPUs (AMD EPYC)."]}}